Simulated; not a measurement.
{"formula": "Ta3MnFe8", "space_group": "R3m", "property": "electric field gradients and quadrupole couplings", "method": {"name": "r²SCAN", "program": "dft", "known_error": "In our tests on 74 crystals, none a known magnet or with a U, 83 quadrupole couplings lay typically 10% from the measured ones, but small ones can be far off, and in four salts with nearly degenerate d orbitals Fe's Mössbauer splittings were mostly 1.6 to 3 times too large."}, "notes": ["The gradients are for atoms at rest. Vzz is the tensor's principal value of largest size. A coupling is the size of eQVzz/h, for the isotope's tabulated quadrupole moment Q (Stone, IAEA, INDC(NDS)-0833, 2021). A site's number counts its element's sites in the structure's order.", "Spin–orbit coupling is left out, which can move the gradients at and beside Ta. In our tests it moved some heavy elements' by next to nothing, and Bi's in Bi₂Se₃ by over half.", "The gradients are those of the magnetic state, whose order, uneven filling of the orbitals or slight distortion can give a site a gradient or an asymmetry that the structure's symmetry forbids. Where it makes a site's atoms differ, the largest is given. An NQR line leaves out the hyperfine field of that order, which would split it.", "The remaining notes are on the crystal's structure and ground state.", "r²SCAN can give a metal moments that are too large, or that the real one lacks, and can choose the wrong order."], "structure": {"cell": {"a": 4.819, "c": 23.648}, "sites": [["Ta", "3a", 0, 0, 0], ["Ta", "3a", 0, 0, 0.1269], ["Ta", "3a", 0, 0, 0.5065], ["Mn", "3a", 0, 0, 0.6282], ["Fe", "3a", 0, 0, 0.3152], ["Fe", "3a", 0, 0, 0.8151], ["Fe", "9b", 0.1667, 0.8333, 0.3985], ["Fe", "9b", 0.1671, 0.8329, 0.8987]], "relaxed_in": "r²SCAN", "starting_structure": "a calculated one from the Alexandria database"}, "values": {"sites": {"Ta1": {"Vzz_1e21_V_per_m2": -3.33, "asymmetry": 0.0, "isotope": "181Ta", "quadrupole_coupling_size_MHz": 256, "highest_NQR_line_MHz": 54.8}, "Ta2": {"Vzz_1e21_V_per_m2": -4.49, "asymmetry": 0.0, "isotope": "181Ta", "quadrupole_coupling_size_MHz": 344, "highest_NQR_line_MHz": 73.7}, "Ta3": {"Vzz_1e21_V_per_m2": 1.78, "asymmetry": 0.0, "isotope": "181Ta", "quadrupole_coupling_size_MHz": 136, "highest_NQR_line_MHz": 29.2}, "Mn": {"Vzz_1e21_V_per_m2": 0.22, "asymmetry": 0.0, "Vzz_axis": "along c (towards a neighbouring Ta)", "isotope": "55Mn", "quadrupole_coupling_size_MHz": 1.74, "highest_NQR_line_MHz": 0.522}, "Fe1": {"Vzz_1e21_V_per_m2": -5.35, "asymmetry": 0.0}, "Fe2": {"Vzz_1e21_V_per_m2": -5.05, "asymmetry": 0.0}, "Fe3": {"Vzz_1e21_V_per_m2": -4.83, "asymmetry": 0.12}, "Fe4": {"Vzz_1e21_V_per_m2": -5.4, "asymmetry": 0.01}}}, "ground_state": {"method": "r²SCAN", "program": "dft", "energy_above_hull_meV_per_atom": 0, "magnetic_order": "ferrimagnetic"}, "notes_on_the_results": {"notes": ["By Löwdin's projections, Mn's d orbitals hold 5.63 electrons, and dxy + dx²−y² − (dxz + dyz)/2 − dz² is +0.01, with z along the axis of Vzz. These counts move charge from anions to cations, so they compare only between sites with like neighbours, and to about 0.03 electron. A positive imbalance makes Vzz more positive, but uneven p orbitals, which aren't counted, often outweigh it.", "At Ta1, Ta2, Ta3, Fe1, Fe2, Fe3 and Fe4, a coarser mesh of k-points may change the gradient by up to a quarter, or by 0.04 × 10²¹ V/m² where it is small."]}, "run_times": {"this_property": ["r²SCAN single point with electric field gradients, 2 runs (12 atoms, spin-polarised): 40 s (500 k-points) and 92 s (1,323 k-points) on 16 vCPUs (AMD EPYC).", "r²SCAN single point (12 atoms, 500 k-points, spin-polarised): 55 s on 16 vCPUs (AMD EPYC).", "Together these used 50 vCPU-minutes."]}}